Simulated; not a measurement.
{"formula": "InCr(BF4)F2", "space_group": "P1", "property": "magnetic ground state among collinear orders", "method": {"name": "r²SCAN+U (U = 1 eV on Cr)", "program": "dft", "known_error": "On oxides and halides with a U in our tests, it told rightly whether a magnet has a net moment or is an antiferromagnet in 158 of 184, missed measured ordered moments by 0.3 μB on average, and gave an order to 10 of 11 that really have none. Its competing phases and elements may have used one too. Put on one zero, their energies agreed within 0.13 meV per atom in nine of ten, but about one magnetic run in fifty ended in another state."}, "notes": ["The moments are spins alone, and a site's is that within a sphere whose radius is about 0.4 of its atom's shortest bond.", "In our tests on five chlorides and bromides, the gap in r²SCAN with a U was up to 1.5 eV too narrow. We have tested no fluoride, whose gap may be several eV too narrow."], "caution": "Some of these results are doubtful; see the notes after them.", "values": {"magnetic_order": "ferromagnetic", "kind_of_order_is_decided_in_this_method": false, "net_moment_μB_per_formula_unit": 4.0, "magnetisation_T": 0.32, "site_moments_μB": {"Cr": 3.0}, "list_of_orders": [{"order": "parallel spins", "energy_meV_per_magnetic_atom": 0}, {"order": "spins opposed in none of the Cr–Cr pairs at 4.82 Å, all at 5.49 Å and none at 5.92 Å", "energy_meV_per_magnetic_atom": 0.1}, {"order": "spins opposed in all of the Cr–Cr pairs at 4.82 Å, all at 5.49 Å and none at 5.92 Å", "energy_meV_per_magnetic_atom": 0.3}, {"order": "spins opposed in all of the Cr–Cr pairs at 4.82 Å, none at 5.49 Å and none at 5.92 Å", "energy_meV_per_magnetic_atom": 0.6}]}, "structure": {"cell": {"a": 4.822, "b": 5.489, "c": 5.922, "alpha": 96.1, "beta": 100.01, "gamma": 104.5}, "sites": [["In", "1a", 0, 0, 0], ["Cr", "1a", 0.2692, 0.7944, 0.6004], ["B", "1a", 0.6797, 0.3293, 0.461], ["F", "1a", 0.0164, 0.8353, 0.3279], ["F", "1a", 0.459, 0.4487, 0.4368], ["F", "1a", 0.5255, 0.7656, 0.8785], ["F", "1a", 0.5902, 0.1038, 0.5623], ["F", "1a", 0.7515, 0.2659, 0.2523], ["F", "1a", 0.9331, 0.4835, 0.6244]], "relaxed_in": "r²SCAN+U (U = 1 eV on Cr)", "starting_structure": "a calculated one from the Alexandria database"}, "ground_state": {"method": "r²SCAN+U", "program": "dft", "energy_above_hull_meV_per_atom": 92}, "notes_on_the_results": {"notes": ["By their coarse meshes of k-points, the list's energies can be several meV off.", "The lowest calculated mixture of competing phases rests on the fitted energy of Cr, with which that metal's compounds are usually off by 0.1 eV for each of its atoms, and seldom by over 0.3. Alloys and other metal-rich compounds of Cr are left out in r²SCAN+U, and one of them might lower the mixture.", "The magnetic order is undecided, since the lowest states are too close to rank with confidence. One of them has opposed spins and no net moment, and the values are for another.", "This is the lowest state found from nine collinear starts. The list's distances and energies, per Cr, are from rougher runs with fewer k-points, on the structure relaxed from parallel spins. With the full k-points, and relaxed only where that promised a gain, the best other state lies 0.1 meV per Cr higher. The gap depends on the order: in r²SCAN+U and on the same k-points, another state, with opposed spins and no net moment, has a gap that is 0.15 eV wider. In the rougher runs, an opposed order at +2.2 meV per Cr has a gap in r²SCAN+U that is 0.23 eV wider than parallel spins'. The list leaves out further states, from +1.0 up.", "The electrons with a U may settle in several states, and this is the lowest that a search found in this cell."]}}